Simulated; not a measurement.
{"subject": "A step of wet etching: the Ge–N bond of Ge(OH)₃–NHGe(OH)₃, attacked in water by F⁻, with 3 further water molecules", "context": "The cluster is a free molecule that stands for one site of the oxidised surface of a nitride of Ge, with no lattice to hold it. The etchant is met in ammonium fluoride and buffered HF. Clusters and etchants are crossed systematically, so this needn't be a workable etch, and one step's rate isn't a film's etch rate.", "cluster_smiles": "[OH][Ge]([OH])([OH])[NH:2][Ge:1]([OH])([OH])[OH]", "etchant_smiles": "[F-:3]", "numbered_atoms": "1 is the centre, 2 leaves it, and 3 or an atom like it attacks. Protons on N, O, S and halogens are free to move, so the names are of the starting forms.", "total_charge": -1, "method": {"search": "A learned potential (OrbMol-v2), with a correction for the solvent that we fitted to DFT, searched at random for the complexes, intermediates and saddles, with protons passing directly or by way of the other molecules. It kept only paths on which the named etchant breaks the named bond, though a water may bind the centre too, and which leave the cluster's other bonds whole. So an attack by another of the molecules, on another bond or on a capping group may be faster. Most of that search ran on a quicker network that we taught to copy the potential, which then refined the lowest. All structures are closed shells, so no path by way of radicals, or of the solid's own electrons and holes, was searched.", "structures_and_vibrations": "B3LYP-D4 in PySCF, in a C-PCM continuum of water with SMD's radii (but at least 2 Å for metals), then converged the lowest candidates, followed each saddle downhill to both its ends by relaxations in short steps, and gave the vibrations, by differences of its forces. Its basis is def2-SVP on H to F, and def2-TZVP on heavier atoms without the main groups' f functions, with diffuse functions on N, chalcogens and halogens. Every structure, vibration and energy here is from DFT or beyond. ", "energies": "Final energies are single points by PySCF, in the def2-TZVPD basis with density fitting, in SMD's continuum of water at 25 °C, with SMD18's radii for Br and I and at least 2 Å for each metal. Elements past Kr have def2's scalar-relativistic core potentials, and there is no other relativity, no spin–orbit coupling and no counterpoise correction. The second continuum is C-PCM, with 1.2 times the van der Waals radii (1.32 Å for H, and at least 2.4 Å for metals) and no surface tensions. The values in a vacuum are on the same structures. There most ions with two or more negative charges don't bind their last electrons, which only the basis holds in. CCSD(T) is a composite estimate of its basis limit in a vacuum, with ωB97M-V's solvation energy added: Hartree–Fock in quadruple zeta, MP2's correlation extrapolated from triple and quadruple zeta (both by PySCF), and Psi4's DLPNO-CCSD(T) less its local MP2 in triple zeta, with its normal cut-offs, but for a tight one on pairs and looser ones on triples. The bases are jun-cc-pV(n+d)Z for H, B to F and Al to Cl, cc-pwCVnZ for the d block, and aug-cc-pwCVnZ less its highest diffuse shell for the heavier p block, with core potentials from Cu on. The d block's outer cores and the heavier p block's d shells are correlated, and other cores are frozen. On 14 small reactions of ours, the local approximation was 0.014 eV (0.6% of their mean size) from canonical CCSD(T) on average, and at most 0.04 eV (3%), and bound every complex a little too weakly.", "charges_and_bond_orders": "Charges, Wiberg's bond orders (both in intrinsic atomic orbitals) and frontier levels are ωB97M-V's in SMD. Atoms are numbered by their lines in that point's own structure, and angles are in degrees.", "free_energies": "A free energy adds to each method's energy the zero-point and thermal terms of a rigid rotor and harmonic oscillator, with Grimme's free-rotor entropy for soft modes, at 1 mol/L. Each state is the lowest arrangement that was found for it, with no symmetry number or entropy of conformers, so values are for one bond. Changes of conformer and of hydrogen bonds, the moves of protons away from an intermediate's centre or within the reactants' and products' complexes, and a metal's uptake of water are all taken to be fast.", "barriers_and_rates": "The barrier is the largest rise in free energy along the path, from the separate reactants, their complex, or any intermediate that is reached before that rise's top. B3LYP-D4, with estimated thermal terms, judges which minima off the path are so reached. But where such a minimum seemed deep enough to raise the barrier, and its way in lay within about 30 kJ/mol of that top, ωB97M-V at 25 °C settles it for all methods. Every method's barrier is along the path that is lowest by ωB97M-V, which needn't be its own lowest. Rates are Eyring's, with no tunnelling or recrossing. The continuum is that of pure water at 25 °C at every temperature, which is a rough stand-in for a hot or concentrated bath, and its own entropy is counted in the energy. Bringing molecules together costs a gas's entropy here, so a barrier from the separate reactants probably grows too fast with temperature, by roughly 15 kJ/mol in 100 K, and these rates give no reliable activation energy."}, "known_errors": "These calculations missed their check against measurements, in every method. On 31 measured rates of molecules in water, ωB97M-V's barriers are 13 kJ/mol (17%) off on average, which is over a hundredfold in rate. It orders 49 of 53 clearly different pairs of molecules' rates rightly, but its differences are about as far off as the measured ones are large. Against 19 etch rates of Si, Ge and their compounds, each taken as one site's barrier, it's 27 kJ/mol (30%) off, and orders only 16 of 21 clear pairs rightly, so it doesn't predict selectivities. Its 22 activation energies are 30 kJ/mol (51%) too low on average. No molecule tested an oxidation, fluoride's attack on Si, or any bond of Si or Ge but Si–O, and nothing tested HfO₂, ZrO₂, a low-k film or any III–V compound but AlN. In our own tests, three new searches in place of the one, with an earlier and less thorough way of following them up, moved 102 barriers by 4 kJ/mol (6%) on average, 13 of them by over 10, and by at most 26. Converging and vibrating the structures again in a triple-zeta basis on every atom moved 21 smaller cases' barriers by 1.2 kJ/mol (1.4%) on average, and by at most 4. The forces leave out the grid's response. Adding it, on a finer grid, moved 34 structures' free energies by 0.3 kJ/mol on average (0.4% of a typical barrier), and by at most 3.", "separate_reactants": {"about": "The zero of every level is the cluster alone at 1 mol/L, and the etchant together with its waters at 1 mol/L, each in the continuum.", "cluster": {"centre": "Ge6", "centre's_charge": 1.75, "centre's_neighbours": [{"atoms": "Ge6–N5", "group": "NH(Ge), which leaves", "length_ang": 1.818, "bond_order": 0.82, "charge": -1.1, "hydrogen_bonds_accepted": 0}, {"atoms": "Ge6–O7", "group": "OH", "length_ang": 1.779, "bond_order": 0.77, "charge": -0.89, "hydrogen_bonds_accepted": 0, "angle_from_the_leaving_atom": 110}, {"atoms": "Ge6–O8", "group": "OH", "length_ang": 1.785, "bond_order": 0.76, "charge": -0.88, "hydrogen_bonds_accepted": 0, "angle_from_the_leaving_atom": 115}, {"atoms": "Ge6–O9", "group": "OH", "length_ang": 1.782, "bond_order": 0.76, "charge": -0.88, "hydrogen_bonds_accepted": 0, "angle_from_the_leaving_atom": 108}], "highest_filled_eV": -10.398, "lowest_empty_eV": 0.372}, "etchant_with_its_waters": {"molecules": "F⁻ + 3 H₂O", "highest_filled_eV": -11.043, "imaginary_modes_counted_as_real_per_cm": ["44i"]}}, "mechanism": "associative: the centre takes a new group, and the bond breaks afterwards", "lowest_path_found": [{"point": "the reactants' complex", "molecules": "Ge₂H₇NO₆ + F⁻ + 3 H₂O", "free_energy_at_25_C_kJ_per_mol": {"ωB97M-V": 12.8, "PBE0-D3(BJ)": 5.1, "r²SCAN-D4": -1.3, "LC-ωPBE-D3(BJ)": 17.8, "ωB97M-V in C-PCM": 2.7}, "energy_without_thermal_terms_by_ωB97M-V_kJ_per_mol": -72.8, "centre": "Ge6", "centre's_charge": 1.73, "centre's_neighbours": [{"atoms": "Ge6–N5", "group": "NH(Ge), which leaves", "length_ang": 1.826, "bond_order": 0.81, "charge": -1.11, "hydrogen_bonds_accepted": 0}, {"atoms": "Ge6–O7", "group": "OH", "length_ang": 1.786, "bond_order": 0.76, "charge": -0.88, "hydrogen_bonds_accepted": 0, "angle_from_the_leaving_atom": 109}, {"atoms": "Ge6–O8", "group": "OH", "length_ang": 1.772, "bond_order": 0.79, "charge": -0.9, "hydrogen_bonds_accepted": 0, "angle_from_the_leaving_atom": 113}, {"atoms": "Ge6–O9", "group": "OH", "length_ang": 1.783, "bond_order": 0.75, "charge": -0.88, "hydrogen_bonds_accepted": 1, "angle_from_the_leaving_atom": 112}]}, {"point": "saddle 1", "what": "Between the two ends of its descents, Ge6–F10 forms.", "unstable_mode_per_cm": "100i", "that_mode_mostly_changes": ["Ge6–F10"], "free_energy_at_25_C_kJ_per_mol": {"ωB97M-V": 19.3, "PBE0-D3(BJ)": 19.5, "r²SCAN-D4": 8.3, "LC-ωPBE-D3(BJ)": 28.1, "ωB97M-V in C-PCM": 10.8}, "energy_without_thermal_terms_by_ωB97M-V_kJ_per_mol": -62.7, "centre": "Ge6", "centre's_charge": 1.71, "centre's_neighbours": [{"atoms": "Ge6–N5", "group": "NH(Ge), which leaves", "length_ang": 1.85, "bond_order": 0.76, "charge": -1.09, "hydrogen_bonds_accepted": 1}, {"atoms": "Ge6–O7", "group": "OH", "length_ang": 1.784, "bond_order": 0.76, "charge": -0.88, "hydrogen_bonds_accepted": 0, "angle_from_the_leaving_atom": 117}, {"atoms": "Ge6–O8", "group": "OH", "length_ang": 1.789, "bond_order": 0.75, "charge": -0.88, "hydrogen_bonds_accepted": 0, "angle_from_the_leaving_atom": 114}, {"atoms": "Ge6–O9", "group": "OH", "length_ang": 1.802, "bond_order": 0.72, "charge": -0.9, "hydrogen_bonds_accepted": 0, "angle_from_the_leaving_atom": 106}, {"atoms": "Ge6–F10", "group": "F", "length_ang": 2.484, "bond_order": 0.14, "charge": -0.68, "hydrogen_bonds_accepted": 2, "angle_from_the_leaving_atom": 84}]}, {"point": "intermediate 1", "what": "an adduct", "molecules": "Ge₂H₇NO₆F⁻ + 3 H₂O", "free_energy_at_25_C_kJ_per_mol": {"ωB97M-V": 2.9, "PBE0-D3(BJ)": 4.0, "r²SCAN-D4": -8.3, "LC-ωPBE-D3(BJ)": 12.9, "ωB97M-V in C-PCM": -12.1}, "energy_without_thermal_terms_by_ωB97M-V_kJ_per_mol": -79.8, "centre": "Ge6", "centre's_charge": 1.71, "centre's_neighbours": [{"atoms": "Ge6–N5", "group": "NH(Ge), which leaves", "length_ang": 1.865, "bond_order": 0.74, "charge": -1.08, "hydrogen_bonds_accepted": 1}, {"atoms": "Ge6–O7", "group": "OH", "length_ang": 1.874, "bond_order": 0.58, "charge": -0.89, "hydrogen_bonds_accepted": 1, "angle_from_the_leaving_atom": 92}, {"atoms": "Ge6–O8", "group": "OH", "length_ang": 1.828, "bond_order": 0.67, "charge": -0.85, "hydrogen_bonds_accepted": 1, "angle_from_the_leaving_atom": 122}, {"atoms": "Ge6–O9", "group": "OH", "length_ang": 1.812, "bond_order": 0.72, "charge": -0.89, "hydrogen_bonds_accepted": 0, "angle_from_the_leaving_atom": 119}, {"atoms": "Ge6–F10", "group": "F", "length_ang": 1.911, "bond_order": 0.44, "charge": -0.67, "hydrogen_bonds_accepted": 0, "angle_from_the_leaving_atom": 89}]}, {"point": "saddle 2", "what": "Between the two ends of its descents, H23 moves from O12 to N5.", "unstable_mode_per_cm": "767i", "that_mode_mostly_changes": ["O12–H23", "N5–H23"], "free_energy_at_25_C_kJ_per_mol": {"ωB97M-V": 51.0, "PBE0-D3(BJ)": 45.0, "r²SCAN-D4": 28.1, "LC-ωPBE-D3(BJ)": 57.7, "ωB97M-V in C-PCM": 36.5}, "energy_without_thermal_terms_by_ωB97M-V_kJ_per_mol": -26.3, "centre": "Ge6", "centre's_charge": 1.73, "centre's_neighbours": [{"atoms": "Ge6–N5", "group": "NH₂(Ge), which leaves", "length_ang": 2.021, "bond_order": 0.51, "charge": -0.97, "hydrogen_bonds_accepted": 0}, {"atoms": "Ge6–O7", "group": "OH", "length_ang": 1.805, "bond_order": 0.72, "charge": -0.88, "hydrogen_bonds_accepted": 1, "angle_from_the_leaving_atom": 92}, {"atoms": "Ge6–O8", "group": "OH", "length_ang": 1.814, "bond_order": 0.69, "charge": -0.86, "hydrogen_bonds_accepted": 1, "angle_from_the_leaving_atom": 91}, {"atoms": "Ge6–O9", "group": "OH", "length_ang": 1.805, "bond_order": 0.73, "charge": -0.89, "hydrogen_bonds_accepted": 0, "angle_from_the_leaving_atom": 88}, {"atoms": "Ge6–F10", "group": "F", "length_ang": 1.873, "bond_order": 0.48, "charge": -0.65, "hydrogen_bonds_accepted": 0, "angle_from_the_leaving_atom": 178}], "other_changing_bonds": [{"atoms": "N5–H23", "length_ang": 1.207, "bond_order": 0.52}, {"atoms": "O12–H23", "length_ang": 1.325, "bond_order": 0.34}]}, {"point": "intermediate 2", "what": "an adduct", "molecules": "Ge₂H₇NO₆F⁻ + 3 H₂O", "free_energy_at_25_C_kJ_per_mol": {"ωB97M-V": 18.2, "PBE0-D3(BJ)": 14.6, "r²SCAN-D4": -3.6, "LC-ωPBE-D3(BJ)": 28.4, "ωB97M-V in C-PCM": 9.0}, "energy_without_thermal_terms_by_ωB97M-V_kJ_per_mol": -79.6, "centre": "Ge6", "centre's_charge": 1.74, "centre's_neighbours": [{"atoms": "Ge6–N5", "group": "NH₂(Ge), which leaves", "length_ang": 2.058, "bond_order": 0.47, "charge": -0.9, "hydrogen_bonds_accepted": 0}, {"atoms": "Ge6–O7", "group": "OH", "length_ang": 1.803, "bond_order": 0.73, "charge": -0.89, "hydrogen_bonds_accepted": 0, "angle_from_the_leaving_atom": 86}, {"atoms": "Ge6–O8", "group": "OH", "length_ang": 1.812, "bond_order": 0.69, "charge": -0.85, "hydrogen_bonds_accepted": 1, "angle_from_the_leaving_atom": 88}, {"atoms": "Ge6–O9", "group": "OH", "length_ang": 1.789, "bond_order": 0.75, "charge": -0.87, "hydrogen_bonds_accepted": 1, "angle_from_the_leaving_atom": 94}, {"atoms": "Ge6–F10", "group": "F", "length_ang": 1.862, "bond_order": 0.49, "charge": -0.65, "hydrogen_bonds_accepted": 0, "angle_from_the_leaving_atom": 175}]}, {"point": "saddle 3", "what": "Between the two ends of its descents, H20 moves from O9 to O4.", "unstable_mode_per_cm": "431i", "that_mode_mostly_changes": ["O9–H20", "O4–H20"], "free_energy_at_25_C_kJ_per_mol": {"ωB97M-V": 26.6, "PBE0-D3(BJ)": 19.3, "r²SCAN-D4": 0.0, "LC-ωPBE-D3(BJ)": 34.4, "ωB97M-V in C-PCM": 16.7}, "energy_without_thermal_terms_by_ωB97M-V_kJ_per_mol": -61.5, "note": "By ωB97M-V, with the thermal terms, it lies under a neighbouring minimum, and so is no barrier from that side.", "centre": "Ge6", "centre's_charge": 1.71, "centre's_neighbours": [{"atoms": "Ge6–N5", "group": "NH₂(Ge), which leaves", "length_ang": 2.125, "bond_order": 0.4, "charge": -0.9, "hydrogen_bonds_accepted": 0}, {"atoms": "Ge6–O7", "group": "OH", "length_ang": 1.81, "bond_order": 0.72, "charge": -0.89, "hydrogen_bonds_accepted": 0, "angle_from_the_leaving_atom": 85}, {"atoms": "Ge6–O8", "group": "OH", "length_ang": 1.822, "bond_order": 0.67, "charge": -0.86, "hydrogen_bonds_accepted": 1, "angle_from_the_leaving_atom": 86}, {"atoms": "Ge6–O9", "group": "O", "length_ang": 1.748, "bond_order": 0.89, "charge": -0.98, "hydrogen_bonds_accepted": 2, "angle_from_the_leaving_atom": 94}, {"atoms": "Ge6–F10", "group": "F", "length_ang": 1.875, "bond_order": 0.48, "charge": -0.65, "hydrogen_bonds_accepted": 0, "angle_from_the_leaving_atom": 171}], "other_changing_bonds": [{"atoms": "O4–H20", "length_ang": 1.135, "bond_order": 0.5}, {"atoms": "O9–H20", "length_ang": 1.31, "bond_order": 0.34}]}, {"point": "intermediate 3", "what": "an adduct", "molecules": "Ge₂H₇NO₆F⁻ + 3 H₂O", "free_energy_at_25_C_kJ_per_mol": {"ωB97M-V": 30.0, "PBE0-D3(BJ)": 24.1, "r²SCAN-D4": 5.9, "LC-ωPBE-D3(BJ)": 38.9, "ωB97M-V in C-PCM": 20.8}, "energy_without_thermal_terms_by_ωB97M-V_kJ_per_mol": -62.4, "centre": "Ge6", "centre's_charge": 1.7, "centre's_neighbours": [{"atoms": "Ge6–N5", "group": "NH₂(Ge), which leaves", "length_ang": 2.145, "bond_order": 0.38, "charge": -0.9, "hydrogen_bonds_accepted": 0}, {"atoms": "Ge6–O7", "group": "OH", "length_ang": 1.813, "bond_order": 0.71, "charge": -0.9, "hydrogen_bonds_accepted": 0, "angle_from_the_leaving_atom": 84}, {"atoms": "Ge6–O8", "group": "OH", "length_ang": 1.824, "bond_order": 0.67, "charge": -0.86, "hydrogen_bonds_accepted": 1, "angle_from_the_leaving_atom": 85}, {"atoms": "Ge6–O9", "group": "O", "length_ang": 1.739, "bond_order": 0.93, "charge": -1.01, "hydrogen_bonds_accepted": 2, "angle_from_the_leaving_atom": 94}, {"atoms": "Ge6–F10", "group": "F", "length_ang": 1.877, "bond_order": 0.47, "charge": -0.66, "hydrogen_bonds_accepted": 0, "angle_from_the_leaving_atom": 169}]}, {"point": "saddle 4", "what": "Between the two ends of its descents, Ge6–N5 breaks.", "unstable_mode_per_cm": "33i", "that_mode_mostly_changes": ["N5–Ge6"], "free_energy_at_25_C_kJ_per_mol": {"ωB97M-V": 33.3, "PBE0-D3(BJ)": 32.6, "r²SCAN-D4": 17.1, "LC-ωPBE-D3(BJ)": 44.7, "ωB97M-V in C-PCM": 21.6}, "energy_without_thermal_terms_by_ωB97M-V_kJ_per_mol": -47.4, "centre": "Ge6", "centre's_charge": 1.76, "centre's_neighbours": [{"atoms": "Ge6–N5", "group": "NH₂(Ge), which leaves", "length_ang": 3.309, "bond_order": 0.04, "charge": -0.98, "hydrogen_bonds_accepted": 0}, {"atoms": "Ge6–O7", "group": "OH", "length_ang": 1.772, "bond_order": 0.78, "charge": -0.9, "hydrogen_bonds_accepted": 0, "angle_from_the_leaving_atom": 77}, {"atoms": "Ge6–O8", "group": "OH", "length_ang": 1.801, "bond_order": 0.7, "charge": -0.86, "hydrogen_bonds_accepted": 1, "angle_from_the_leaving_atom": 70}, {"atoms": "Ge6–O9", "group": "O", "length_ang": 1.708, "bond_order": 1.03, "charge": -1.01, "hydrogen_bonds_accepted": 2, "angle_from_the_leaving_atom": 83}, {"atoms": "Ge6–F10", "group": "F", "length_ang": 1.795, "bond_order": 0.57, "charge": -0.61, "hydrogen_bonds_accepted": 0, "angle_from_the_leaving_atom": 167}]}, {"point": "the products' complex", "molecules": "GeH₄O₄F⁻ + GeH₅NO₃ + 2 H₂O", "free_energy_at_25_C_kJ_per_mol": {"ωB97M-V": -11.3, "PBE0-D3(BJ)": -9.1, "r²SCAN-D4": -26.1, "LC-ωPBE-D3(BJ)": 0.2, "ωB97M-V in C-PCM": -25.3}, "energy_without_thermal_terms_by_ωB97M-V_kJ_per_mol": -100.2, "centre": "Ge6", "centre's_charge": 1.75, "centre's_neighbours": [{"atoms": "Ge6–N5", "group": "NH₂(Ge), which leaves", "length_ang": 3.962, "bond_order": 0, "charge": -0.97, "hydrogen_bonds_accepted": 1}, {"atoms": "Ge6–O7", "group": "OH", "length_ang": 1.811, "bond_order": 0.71, "charge": -0.9, "hydrogen_bonds_accepted": 0}, {"atoms": "Ge6–O8", "group": "OH", "length_ang": 1.808, "bond_order": 0.72, "charge": -0.89, "hydrogen_bonds_accepted": 0}, {"atoms": "Ge6–O9", "group": "OH", "length_ang": 1.834, "bond_order": 0.64, "charge": -0.82, "hydrogen_bonds_accepted": 2}, {"atoms": "Ge6–F10", "group": "F", "length_ang": 1.913, "bond_order": 0.44, "charge": -0.67, "hydrogen_bonds_accepted": 0}, {"atoms": "Ge6–O13", "group": "OH", "length_ang": 1.839, "bond_order": 0.63, "charge": -0.89, "hydrogen_bonds_accepted": 1}]}], "barrier": {"at_25_C_kJ_per_mol": {"ωB97M-V": 51.0, "PBE0-D3(BJ)": 45.0, "r²SCAN-D4": 36.5, "LC-ωPBE-D3(BJ)": 57.7, "ωB97M-V in C-PCM": 48.7}, "range_over_the_methods_kJ_per_mol": 21.2, "that_range_as_percent_of_ωB97M-V's_barrier": 42, "by_ωB97M-V_it_runs": "from the separate reactants to saddle 2", "its_parts_by_ωB97M-V_kJ_per_mol": {"energy_in_a_vacuum": -135.6, "the_continuum": 109.3, "zero_point_energy": 9.2, "thermal_enthalpy": -9.0, "minus_T_times_entropy": 77.2}, "the_same_rise_by_the_structures'_B3LYP-D4_kJ_per_mol": 48.4}, "rates": [{"celsius": 25, "barrier_by_ωB97M-V_kJ_per_mol": 51.0, "log10_of_the_rate_per_second_with_1_mol_per_L_of_etchant": {"ωB97M-V": 3.9, "PBE0-D3(BJ)": 4.9, "r²SCAN-D4": 6.4, "LC-ωPBE-D3(BJ)": 2.7, "ωB97M-V in C-PCM": 4.3}, "log10_of_the_dilute_rate_constant_from_the_separate_reactants_by_ωB97M-V_L_per_mol_s": 3.9}, {"celsius": 80, "barrier_by_ωB97M-V_kJ_per_mol": 64.7, "log10_of_the_rate_per_second_with_1_mol_per_L_of_etchant": {"ωB97M-V": 3.3, "PBE0-D3(BJ)": 4.2, "r²SCAN-D4": 6.7, "LC-ωPBE-D3(BJ)": 2.3, "ωB97M-V in C-PCM": 5.4}}], "net_reaction": {"about": "That bond's reaction with the neutral reagent, between separate molecules in the continuum with no explicit water, each at 1 mol/L but for water, which is pure. Against eight measured equilibria, ωB97M-V's net reactions are 28 kJ/mol (109%) too favourable for the four in which HF replaces a borate's OH, and 6 (47%) off on average for the rest. Against the NBS tables (Wagman et al., J. Phys. Chem. Ref. Data 11, Suppl. 2, 1982), ωB97M-V in SMD hydrates a lone HF 14 kJ/mol (43%) too weakly, and a water 4 kJ/mol (16%) too strongly, which by itself makes the side with HF too high.", "smiles": "F + [OH][Ge]([OH])([OH])[NH][Ge]([OH])([OH])[OH] >> [NH2][Ge]([OH])([OH])[OH] + [OH][Ge]([OH])([OH])[F]", "free_energy_at_25_C_kJ_per_mol": {"ωB97M-V": -44.5, "PBE0-D3(BJ)": -40.9, "r²SCAN-D4": -48.9, "LC-ωPBE-D3(BJ)": -41.1, "CCSD(T)": -39.2, "ωB97M-V in C-PCM": -42.0}, "energy_without_thermal_terms_by_ωB97M-V_kJ_per_mol": -29.2}, "other_saddles_or_held_points": {"about": "These are the structures' own B3LYP-D4 energies, with no thermal terms, above the reactants' complex. None is on the paths above.", "list": [{"between": ["the products' complex", "an adduct"], "is_a_saddle": true, "energy_kJ_per_mol": 21.0, "changing_bonds_ang": ["N–Ge 2.97"]}, {"between": ["the reactants' complex", "an adduct"], "is_a_saddle": true, "energy_kJ_per_mol": 38.3, "changing_bonds_ang": ["Ge–O 2.70"]}, {"between": ["an adduct", "an adduct"], "is_a_saddle": true, "energy_kJ_per_mol": 41.8, "changing_bonds_ang": ["Ge–F 2.52"]}, {"between": ["an adduct", "an adduct"], "is_a_saddle": true, "energy_kJ_per_mol": 48.0, "changing_bonds_ang": ["F–H 1.40", "O–H 1.25", "O–H 1.18", "O–H 1.05"]}, {"between": ["the reactants' complex", "intermediate 2"], "is_a_saddle": true, "energy_kJ_per_mol": 57.0, "changing_bonds_ang": ["Ge–F 2.69"]}, {"between": ["an adduct", "an adduct"], "is_a_saddle": true, "energy_kJ_per_mol": 57.9, "changing_bonds_ang": ["O–H 1.32", "O–H 1.13"]}, {"between": ["the reactants' complex", "an adduct"], "is_a_saddle": true, "energy_kJ_per_mol": 63.1, "changing_bonds_ang": ["O–H 1.50", "Ge–O 2.33", "O–H 1.04"]}]}, "starts_in_the_search": 9135, "series": ["M(OH)₃–NHM(OH)₃, in which what changes is the element M", "Ge(OH)₃–NHGe(OH)₃ with each etchant"], "structures_ang": {"the separate cluster": ["O 1.859 0.917 -0.217", "Ge 1.370 -0.513 0.744", "O 1.981 -0.471 2.413", "O 2.193 -1.984 0.176", "N -0.439 -0.484 0.628", "Ge -1.509 0.432 -0.521", "O -0.510 1.445 -1.589", "O -2.588 -0.574 -1.525", "O -2.645 1.405 0.446", "H 2.781 0.889 -0.519", "H 1.577 0.241 2.935", "H 1.927 -2.224 -0.727", "H -0.925 -1.120 1.261", "H 0.423 1.443 -1.276", "H -2.097 -1.132 -2.151", "H -3.398 1.728 -0.077"], "the reactants' complex": ["O -3.959 1.058 0.940", "Ge -2.367 0.445 0.419", "O -2.122 -1.112 1.237", "O -2.627 0.241 -1.327", "N -1.046 1.635 0.858", "Ge 0.762 1.392 0.930", "O 1.509 2.782 1.766", "O 1.220 -0.075 1.814", "O 1.507 1.418 -0.689", "F 0.990 -2.145 -1.843", "O -0.216 0.085 -2.510", "O 3.066 -0.705 -1.249", "O 0.234 -2.269 0.568", "H -3.991 1.232 1.894", "H -1.283 -1.568 0.966", "H -1.752 0.164 -1.803", "H -1.289 2.588 0.574", "H 1.054 2.998 2.597", "H 0.898 -0.905 1.373", "H 2.159 0.675 -0.826", "H 0.318 0.698 -1.960", "H 0.194 -0.801 -2.311", "H 3.476 -1.091 -0.461", "H 2.312 -1.320 -1.482", "H 0.431 -3.147 0.925", "H 0.524 -2.274 -0.401"], "saddle 1": ["O -1.792 1.571 2.568", "Ge -1.487 0.587 1.102", "O -2.978 0.717 0.152", "O -1.225 -1.055 1.706", "N -0.026 1.114 0.110", "Ge 1.727 1.090 0.700", "O 1.990 0.875 2.451", "O 2.864 0.252 -0.397", "O 2.321 2.787 0.578", "F 1.256 -1.309 1.134", "O 0.900 -2.868 -0.921", "O -0.144 -0.638 -2.195", "O -2.839 -0.795 -2.103", "H -1.944 2.507 2.358", "H -2.950 0.178 -0.684", "H -0.264 -1.287 1.543", "H -0.213 2.022 -0.330", "H 1.814 -0.063 2.645", "H 2.673 -0.700 -0.357", "H 2.332 3.112 -0.335", "H 1.769 -3.160 -1.232", "H 1.081 -2.324 -0.106", "H 0.235 -1.479 -1.845", "H -0.052 -0.011 -1.437", "H -3.196 -0.343 -2.882", "H -1.850 -0.778 -2.221"], "intermediate 1": ["O 1.062 -2.113 -1.615", "Ge 1.102 -1.138 -0.124", "O 1.667 -2.338 1.052", "O 2.298 0.181 -0.260", "N -0.511 -0.387 0.348", "Ge -1.315 1.045 -0.535", "O 0.331 1.893 -0.824", "O -1.660 1.020 -2.330", "O -1.933 2.448 0.431", "F -3.010 0.201 -0.277", "O 1.915 -1.192 3.517", "O 0.157 -0.535 -3.661", "O -0.064 0.601 2.979", "H 0.730 -1.576 -2.381", "H 1.768 -1.955 1.962", "H 1.769 0.984 -0.511", "H -1.206 -1.112 0.540", "H 0.299 2.512 -1.567", "H -2.546 0.653 -2.478", "H -2.841 2.260 0.714", "H 1.205 -0.507 3.417", "H 1.614 -1.767 4.236", "H -0.527 0.035 -3.226", "H -0.321 -1.027 -4.346", "H 0.253 1.512 2.890", "H -0.237 0.301 2.048"], "saddle 2": ["O 2.962 0.624 -1.298", "Ge 1.743 0.560 -0.006", "O 1.855 -1.046 0.740", "O 2.121 1.853 1.162", "N 0.090 0.827 -0.815", "Ge -1.569 1.129 0.300", "O -2.042 -0.609 0.190", "O -0.552 1.647 1.709", "O -2.128 2.309 -0.946", "F -3.096 1.468 1.329", "O -0.384 -1.901 1.967", "O -0.649 -1.289 -1.966", "O 1.447 -2.882 -1.451", "H 3.861 0.439 -0.981", "H 1.037 -1.316 1.245", "H 1.274 2.045 1.622", "H 0.181 1.616 -1.464", "H -1.633 -1.002 -0.639", "H -1.110 1.854 2.474", "H -2.998 2.659 -0.694", "H -0.517 -1.508 2.843", "H -1.065 -1.473 1.389", "H -0.195 -0.148 -1.466", "H -1.038 -1.123 -2.836", "H 1.752 -2.384 -0.667", "H 0.655 -2.349 -1.739"], "intermediate 2": ["O 2.568 1.470 -0.241", "Ge 1.128 1.358 -1.277", "O 1.433 2.714 -2.409", "O 0.708 -0.158 -1.964", "N -0.372 1.901 -0.180", "Ge -1.567 0.511 0.755", "O -2.856 1.772 0.735", "O -0.336 0.456 2.083", "O -1.476 -0.672 -0.584", "F -2.677 -0.633 1.719", "O -0.857 -3.224 0.159", "O 2.192 -0.577 1.506", "O 1.692 -2.271 -0.613", "H 1.291 -0.261 1.743", "H 0.829 2.697 -3.169", "H 1.367 -1.501 -1.160", "H -1.001 2.454 -0.774", "H -3.651 1.430 1.175", "H -0.673 -0.094 2.809", "H -0.680 -0.504 -1.185", "H -1.283 -3.837 -0.459", "H -1.188 -2.327 -0.100", "H 2.545 0.745 0.441", "H -0.038 2.553 0.539", "H 2.038 -1.263 0.809", "H 0.867 -2.737 -0.356"], "saddle 3": ["O 2.564 1.415 -0.300", "Ge 1.074 1.419 -1.249", "O 1.414 2.688 -2.453", "O 0.597 -0.116 -1.943", "N -0.391 1.922 -0.140", "Ge -1.617 0.393 0.681", "O -2.892 1.677 0.728", "O -0.401 0.344 2.037", "O -1.436 -0.659 -0.703", "F -2.731 -0.766 1.647", "O -0.858 -3.183 -0.136", "O 2.152 -0.577 1.465", "O 1.743 -2.312 -0.659", "H 1.236 -0.292 1.695", "H 0.711 2.769 -3.118", "H 1.454 -1.547 -1.210", "H -1.022 2.515 -0.690", "H -3.688 1.316 1.150", "H -0.741 -0.231 2.741", "H -0.366 -0.399 -1.413", "H -1.039 -3.332 0.803", "H -1.143 -2.234 -0.308", "H 2.516 0.704 0.400", "H -0.054 2.514 0.628", "H 2.030 -1.280 0.782", "H 0.890 -2.752 -0.435"], "intermediate 3": ["O 2.552 1.407 -0.286", "Ge 1.069 1.434 -1.239", "O 1.429 2.684 -2.452", "O 0.612 -0.107 -1.961", "N -0.410 1.922 -0.156", "Ge -1.634 0.378 0.691", "O -2.894 1.680 0.757", "O -0.398 0.349 2.032", "O -1.472 -0.667 -0.688", "F -2.738 -0.755 1.701", "O -0.847 -3.164 -0.153", "O 2.145 -0.584 1.468", "O 1.755 -2.332 -0.651", "H 1.228 -0.298 1.695", "H 0.731 2.767 -3.123", "H 1.494 -1.572 -1.217", "H -1.050 2.491 -0.722", "H -3.682 1.331 1.203", "H -0.733 -0.212 2.749", "H -0.294 -0.391 -1.482", "H -1.038 -3.334 0.781", "H -1.147 -2.212 -0.314", "H 2.500 0.690 0.410", "H -0.092 2.535 0.604", "H 2.026 -1.291 0.788", "H 0.887 -2.750 -0.435"], "saddle 4": ["O 0.141 3.145 1.794", "Ge 0.077 1.536 1.009", "O -1.620 1.221 0.574", "O 0.636 0.446 2.307", "N 1.107 1.264 -0.469", "Ge -0.299 -1.536 -1.533", "O 1.366 -2.031 -1.186", "O -0.321 -0.311 -2.853", "O -1.389 -1.232 -0.254", "F -0.848 -2.981 -2.446", "O 2.546 -1.246 1.154", "O -0.834 -1.795 2.249", "O -1.861 1.968 -2.188", "H 0.150 3.867 1.145", "H -1.877 1.855 -1.216", "H 0.041 -0.353 2.390", "H 0.861 1.869 -1.253", "H 1.723 -1.699 -0.321", "H -0.574 -0.710 -3.702", "H -1.640 0.269 0.219", "H 1.948 -0.630 1.636", "H 2.635 -2.015 1.737", "H -1.682 -1.769 2.716", "H -1.062 -1.657 1.276", "H -1.336 1.195 -2.489", "H 2.111 1.327 -0.297"], "the products' complex": ["O -0.247 -1.542 -1.964", "Ge -1.862 -1.217 -1.293", "O -2.172 -2.112 0.205", "O -3.040 -1.964 -2.411", "N -2.025 0.591 -1.015", "Ge 1.771 1.195 -0.052", "O 1.399 2.125 -1.561", "O 2.498 1.944 1.423", "O 1.586 -0.628 -0.143", "F 3.548 0.945 -0.712", "O -0.483 0.515 3.076", "O 0.017 -1.883 1.778", "O 0.092 1.460 0.652", "H -0.169 -1.117 2.372", "H -1.396 -2.047 0.829", "H -3.169 -1.442 -3.219", "H -1.926 1.127 -1.881", "H 2.178 2.119 -2.140", "H 3.464 1.939 1.337", "H 2.436 -1.026 -0.390", "H 0.213 0.799 3.687", "H -0.244 0.928 2.197", "H 0.454 -1.200 -1.352", "H -2.921 0.841 -0.588", "H 0.630 -1.501 1.109", "H -0.635 1.150 0.054"]}, "run_times": ["search by a learned potential (OrbMol-v2) plus a model of solvation (26 atoms): 962 s on 32 vCPUs (AMD EPYC).", "convergence of saddles, with the descents to their ends, by B3LYP-D4 in C-PCM water, in PySCF, 16 runs (26 atoms): 96 to 3,963 s each on 16 vCPUs (AMD EPYC, Intel Xeon).", "relaxation of the lowest candidates by B3LYP-D4 in C-PCM water, in PySCF, 6 runs (26 atoms): 348 to 619 s each on 16 vCPUs (AMD EPYC, Intel Xeon).", "vibrations by B3LYP-D4 in C-PCM water, in PySCF, 9 runs (26 atoms): 554 to 974 s each on 32 vCPUs (AMD EPYC, Intel Xeon).", "search by a learned potential (OrbMol-v2) plus a model of solvation, 2 runs (10 to 16 atoms): 162 to 170 s each on 16 vCPUs (AMD EPYC, Intel Xeon).", "relaxation of the lowest candidates by B3LYP-D4 in C-PCM water, in PySCF (16 atoms): 223 s on 8 vCPUs (AMD EPYC).", "vibrations by B3LYP-D4 in C-PCM water, in PySCF (16 atoms): 286 s on 16 vCPUs (AMD EPYC).", "relaxation of the lowest candidates by B3LYP-D4 in C-PCM water, in PySCF, 4 runs (2 to 10 atoms): 12 to 149 s each on 4 vCPUs (AMD EPYC, Intel Xeon).", "vibrations by B3LYP-D4 in C-PCM water, in PySCF, 4 runs (2 to 10 atoms): 7 to 147 s each on 4 vCPUs (AMD EPYC, Intel Xeon).", "search by a learned potential (OrbMol-v2) plus a model of solvation, 3 runs (2 to 10 atoms): 11 to 231 s each on 4 vCPUs (AMD EPYC).", "def2-TZVPD single points in PySCF, in four functionals in SMD water, and in ωB97M-V also in C-PCM and a vacuum, 9 runs (26 atoms): 592 to 837 s each on 8 vCPUs (AMD EPYC, Intel Xeon).", "def2-TZVPD single points in PySCF, in four functionals in SMD water, and in ωB97M-V also in C-PCM and a vacuum, 5 runs (2 to 16 atoms): 11 to 407 s each on 4 vCPUs (AMD EPYC, Intel Xeon)."]}